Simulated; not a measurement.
{"formula": "Sc3Ru2Si3", "space_group": "Cmcm", "property": "optical response and colour of a metal", "method": {"name": "r²SCAN", "program": "dft", "known_error": "In our tests on 21 metals, its reflectance near 633 nm missed the measured one by 4 percentage points in the median, but by 19 to 28 in copper, TiN and AuAl₂, and in an earlier test by 38 in VN."}, "notes": ["The spectrum is that of independent particles, without local fields or spin–orbit coupling. The free electrons' damping isn't calculated, but taken as 0.1 eV. The transitions between bands are smeared by 0.1 eV, and their lifetimes, which would smooth peaks and dips, are left out.", "A reflectance is a flat surface's at normal incidence, and the colour is that of its mirror reflection in daylight. They and ε are means over polarisations. The film is free-standing and has that mean ε, and the sunlight is AM1.5G. The sphere is far smaller than the wavelength, and a value for a range is a mean over photon energy. The dip is the lowest clear local minimum from 390 to 750 nm, and its place is only rough.", "The lowest plasmon is taken as the first energy at which ε₁ rises through zero with an ε₂ under 2, or under 5 if that zero is sharp. The strongest peak of energy loss can lie far higher. Over 8 eV ε₁ often grazes zero, so the plasmon can be many eV wide, and another zero could have counted. Its energy hasn't been tested against measurement."], "values": {"unscreened_plasma_energy_of_free_electrons_eV": 2.26, "least_unscreened_plasma_energy_over_polarisations_eV": 1.61, "polarisation_of_plasmon_and_onset": "along a", "lowest_plasmon_eV": 18.49, "interband_onset_eV": null, "reflectance_percent": {"450 nm": 46, "550 nm": 44, "633 nm": 44, "650 nm": 44}, "permittivity_at_633_nm": {"ε1": 4.8, "ε2": 15}, "dip_in_reflectance": {"wavelength_nm": 580, "reflectance_percent": 43}, "interband_ε2": {"0.5 eV": 25, "0.75 eV": 33, "1 eV": 35, "1.25 eV": 29, "1.5 eV": 22, "2 eV": 14, "3 eV": 15, "5 eV": 8.3}, "colour_CIELAB": {"L*": 72, "a*": 0, "b*": -2, "C*": 2}, "sunlight_absorbed_by_an_opaque_piece_percent": 50, "daylight_through_a_10_nm_film_percent": 29, "width_of_hyperbolic_range_eV": 0.0, "absorption_of_a_small_sphere_in_water_um2_per_um3": {"400 to 700 nm": 13, "700 to 1350 nm": 5.6}, "mean_interband_ε2_from_800_to_2500_nm": 29}, "structure": {"cell": {"a": 4.049, "b": 10.153, "c": 13.088}, "sites": [["Sc", "4c", 0, 0.1461, 0.25], ["Sc", "8f", 0, 0.4232, 0.1145], ["Ru", "8f", 0, 0.2871, 0.5826], ["Si", "4c", 0, 0.834, 0.25], ["Si", "8f", 0, 0.1119, 0.04]], "relaxed_in": "r²SCAN", "starting_structure": "a guess, made by putting other elements into another crystal's structure, and relaxing or resizing it with learned potentials"}, "ground_state": {"method": "r²SCAN", "program": "dft", "energy_above_hull_meV_per_atom": 3, "magnetic_order": "none"}, "notes_on_the_results": {"notes": ["The free electrons' plasma energy is 2.26 eV (3.0 along a, 2.0 along b and 1.6 along c). The plasmon is given for light polarised along a, where the crystal conducts best. That polarisation's ε₁ first rises through zero at 0.46 eV, but with an ε₂ of 45 that is too damped to count as a plasmon. The lowest zero that is sharp, or has little loss, is the plasmon at 18.49 eV.", "Up to 8 eV, the mean ε₂ of the transitions between bands has a local peak of 36 at 0.9 eV. For light polarised along a, the ε₂ of the transitions between bands is already over 1 at 0.3 eV, the lowest energy that is looked at, so no onset is given. A clear window, in which it stays under 1 just above the plasmon, is looked for only where the plasmon lies under 5 eV.", "At 633 nm, by axis, ε is 1.5 + 19i along a, 7.2 + 11i along b and 5.6 + 13i along c. Depending on the polarisation, it reflects 52% along a, 39% along b and 42% along c, a contrast of 13 points.", "The absorption of a small sphere of it in water has no strong, clear peak between 0.5 and 5 eV, but rises to 52 μm² per μm³ by 5 eV. The sphere's plasmon needs ε₁ near −3.5 and a small ε₂.", "From 3.74 eV to 4.51 eV, ε₁ is negative for one polarisation and positive for another, and that is the widest of several such stretches. But to count as hyperbolic it has to be larger in size than ε₂ in both, and no such range is 0.05 eV wide. Within that stretch it comes nearest at 4.33 eV, where ε is 1.0 + 8.8i along a, −0.91 + 9.1i along b and −1.0 + 8.4i along c."]}, "run_times": {"this_property": ["r²SCAN single point with independent-particle optics (16 atoms, 288 k-points, 144-point k-mesh for the optics, 208 bands, k·p interpolation between the k-points): 56 s on 16 vCPUs (AMD EPYC)."]}}